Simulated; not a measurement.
{"formula": "NiAl2Br8", "space_group": "C2/c", "property": "effective masses", "method": {"name": "r²SCAN+U+rVV10 without spin–orbit coupling or phonons, as the bare bands' conductivity masses, averaged over each edge's carriers at 300 K", "program": "The DFT code and BoltzTraP2 26.3.1"}, "notes": ["A carrier's mass is the harmonic mean over directions.", "The distance to the next band is the least at one k-point, among the states within 0.1 eV of the edge.", "The moments are held in their order, which a real crystal may have lost at 300 K. Another order, even of nearly the same energy, can halve or double a heavy mass.", "Values are capped at 50 mₑ. A heavier mass is only rough, and the interpolation's noise can make it far too light.", "These masses can depend strongly on the U, and with the same U two codes differed by a quarter in one of our tests. Real carriers in such a crystal may hop as small polarons, which are left out.", "Coordinates of k are in the reciprocal axes of the conventional cell.", "The remaining notes are on the crystal's structure and ground state.", "In our tests on five chlorides and bromides, the gap in r²SCAN with a U was up to 1.5 eV too narrow.", "r²SCAN+U+rVV10 can choose the wrong magnetic order, or give one to a crystal that really has none."], "caution": "Some of these results are doubtful; see the notes after them.", "structure": {"cell": {"a": 17.952, "b": 7.837, "c": 12.22, "beta": 131.64}, "sites": [["Ni", "4e", 0, -0.0019, 0.25], ["Al", "8f", 0.0861, 0.2506, 0.5323], ["Br", "8f", 0.0745, 0.2285, 0.1969], ["Br", "8f", 0.0861, 0.2472, 0.7234], ["Br", "8f", 0.1557, 0.0048, 0.5226], ["Br", "8f", 0.1659, 0.4901, 0.5567]], "relaxed_in": "r²SCAN+U+rVV10 (U = 2.4 eV on Ni)", "starting_structure": "a calculated one from the Alexandria database"}, "values": {"electron_mass_mₑ": 30, "electron_masses_by_direction_mₑ": {"along b": 10, "at 19° from the normal to the ab plane": "over 50", "at 19° from a": "over 50"}, "electron_density_of_states_mass_mₑ": 16, "effective_density_of_conduction_states_at_300_K_per_cm3": 1.6e+21, "conduction_bottom_at": "zone-boundary point k = (0.5, 0.5, −0.5)", "distance_to_the_next_conduction_band_of_its_spin_eV": 0.0, "hole_mass_mₑ": 5.7, "hole_masses_by_direction_mₑ": {"at 23° from the normal to the ab plane": 5.1, "at 4° from [10−1]": 5.8, "along b": 6.2}, "hole_density_of_states_mass_mₑ": 5.8, "effective_density_of_valence_states_at_300_K_per_cm3": 3.5e+20, "valence_top_at": "near k = (0.19, 0, −0.15)", "distance_to_the_next_valence_band_of_its_spin_eV": 0.01}, "ground_state": {"method": "r²SCAN+U+rVV10", "program": "dft", "energy_above_hull_meV_per_atom": 10, "magnetic_order": "antiferromagnetic", "kind_of_order_is_decided_in_this_method": false}, "notes_on_the_results": {"notes": ["Electrons, whose edge lies at the zone-boundary point k = (0.5, 0.5, −0.5): 10.1 mₑ along b, 960 at 19° from the normal to the ab plane and 2000 at 19° from a, with a harmonic mean of 29.8. Their density-of-states mass, with all bands and valleys, is 16.1 mₑ. At the edge's own wavevector, the next band of its spin lies 0.08 eV higher. Among the states within 0.1 eV of the edge, that vertical distance falls to zero.", "The remaining notes are on the crystal's structure and ground state.", "The crystal's relaxation moved far from the starting structure.", "The magnetic order is undecided, since the lowest states are too close to rank with confidence."], "on_the_method": {"known_error": "We have no test on magnets or on bands as narrow as its electrons' and holes', whose masses depend strongly on the functional and the U, and whose real carriers often hop as small polarons."}}, "run_times": {"this_property": ["r²SCAN+U+rVV10 single point with band energies, 6 runs (22 atoms, 60 k-points, spin-polarised): from 43 s (bands at 2 k-points) to 7.1 min (bands at 320 k-points) on 16 vCPUs (Intel Xeon), summing to 20 min.", "BoltzTraP2, band interpolation and Boltzmann transport (22 atoms, 24 bands, 453 irreducible k-points): 7 s on 4 vCPUs (Intel Xeon).", "Together these used 5.4 vCPU-hours."]}}